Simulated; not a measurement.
{"formula": "Zr5Ga", "space_group": "P-62m", "property": "plasma frequency and Fermi velocity", "method": {"name": "r²SCAN", "program": "The DFT code and BoltzTraP2 26.3.1", "known_error": "In our tests on 28 metals, its plasma frequencies missed the measured ones by 13% in the median and were mostly too high, most of all in the magnets Fe and FeSn, at 1.7 and 2.6 times the measured."}, "notes": ["BoltzTraP2 interpolated the bands from 330 irreducible k-points. The sums over the Fermi surface are at 300 K, without spin–orbit coupling. The plasma frequency is Drude's, unscreened. All electrons are taken to have one mean free path λ, which isn't calculated. Correlations that make electrons heavier are left out."], "caution": "The crystal's structure or ground state is in some doubt; see the notes after the results.", "structure": {"cell": {"a": 5.476, "c": 5.056}, "sites": [["Zr", "2c", "1/3", "2/3", 0], ["Zr", "3g", 0.3154, 0, 0.5], ["Ga", "1a", 0, 0, 0]], "relaxed_in": "r²SCAN", "starting_structure": "a calculated one from the Open Quantum Materials Database"}, "values": {"plasma_frequency_eV": 2.51, "rms_fermi_velocity_1e5_m_per_s": 2.7, "resistivity_times_mean_free_path_1e-16_ohm_m2": 21.9, "lowest_plasma_frequency_eV": 2.34, "highest_plasma_frequency_eV": 2.81, "resistivity_times_mean_free_path_along_best_axis_1e-16_ohm_m2": 19.0, "resistivity_times_mean_free_path_along_worst_axis_1e-16_ohm_m2": 23.6}, "ground_state": {"method": "r²SCAN", "program": "dft", "energy_above_hull_meV_per_atom": 117, "magnetic_order": "none"}, "notes_on_the_results": {"notes": ["The plasma frequency is 2.34 eV in the ab plane and 2.81 along c, with a root mean square of 2.51. On their own k-mesh, these sums have 0.72 states per eV and atom at the Fermi level.", "The resistivity times λ is 23.6 × 10⁻¹⁶ Ω m² in the ab plane and 19.0 along c, with a harmonic mean of 21.9.", "The remaining notes are on the crystal's structure and ground state.", "Another structure of this formula, one from Alexandria in space group Cmmm, lies 47 meV per atom below the crystal."]}, "run_times": {"this_property": ["r²SCAN single point with band energies, 2 runs (6 atoms, 392 k-points): 13 s (bands at 60 k-points) and 13 s (bands at 133 k-points) on 4 vCPUs (Intel Xeon).", "r²SCAN single point with band energies, 3 runs (6 atoms, 392 k-points): from 11 s (bands at 330 k-points) to 20 s (bands at 320 k-points) on 16 vCPUs (Intel Xeon), summing to 48 s.", "BoltzTraP2, band interpolation and Boltzmann transport, 3 runs (6 atoms, 6 bands): from 3 s (60 irreducible k-points) to 3 s (330 irreducible k-points) on 4 vCPUs (AMD EPYC), summing to 9 s.", "Together these used 15 vCPU-minutes."]}}